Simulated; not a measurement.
{"formula": "Sr2CaSbO6", "space_group": "C2/m", "property": "orbital make-up of the electronic states", "method": {"name": "r²SCAN, with Löwdin's projections of the states", "program": "our DFT code", "known_error": "In our tests on 61 crystals, our DFT code and VASP agreed within 0.05 eV on a centre and 1 point on a share nine times in ten, but another choice of orbitals often changes a share by 10 to 60% of itself, and typically moves a centre by 0.1 eV, or by 0.3 for an early metal's d and 0.7 for a metal's p."}, "notes": ["Our DFT code projects the states on free atoms' orbitals, made orthogonal by Löwdin's method, and our own script averages over energy, so counts and shares are approximate.", "A shell's centre is the mean energy of the middle 80% of its filled states, over all its element's atoms, and its marks are the means around their 10% and 90% points. Its count includes its share of the bonds, so a formally empty shell has one too.", "What a shell has below the lowest energy that is counted, as in the 2s bands of N, O and F, is left out, so its count can be short.", "Energies are from the Fermi level, and states are counted down to −12 eV, or −17 for Sb 5s. A shell may have gaps between its marks, so its centre is a mean and needn't be a level. Weight in a distant band can pull a mark far out, and the centre too.", "Densities of states are of both spins, and are converged to about 5%, except beside narrow peaks and in dips. Those at the Fermi level are averaged over about 0.1 eV, so beside a steep edge they take in its tail.", "The rest of the states lies in shells that aren't named, such as most elements' outer s, or in no orbital, as between the atoms. Most metals' empty p shells aren't projected on, so their neighbours' counts and shares take in part of that weight.", "The empty d shells of Sr and Ca are projected on for the shares, and not for the counts.", "The d shells of Sr and Ca are wide enough to take in part of the neighbours' states, so their weight at the Fermi level can be too high.", "These states are calculated without spin–orbit coupling, which would split Sb 5p.", "The remaining notes are on the crystal's structure and ground state.", "r²SCAN can give a metal moments that are too large, or that the real one lacks, and can choose the wrong order."], "caution": "The crystal's structure or ground state is in some doubt; see the notes after the results.", "structure": {"cell": {"a": 10.11, "b": 5.859, "c": 5.907, "beta": 124.85}, "sites": [["Sr", "4i", 0.2464, 0, 0.7328], ["Ca", "2a", 0, 0, 0], ["Sb", "2d", 0, 0.5, 0.5], ["O", "4i", 0.271, 0, 0.1806], ["O", "8j", 0.0508, 0.2639, 0.3218]], "relaxed_in": "r²SCAN", "starting_structure": "a calculated one from the Open Quantum Materials Database"}, "values": {"filled_shells": {"Sb 5s": {"electrons_per_atom": 0.6, "centre_eV": -6.9, "lower_mark_eV": -7.5, "upper_mark_eV": -6.8}, "Sb 5p": {"electrons_per_atom": 1.0, "centre_eV": -3.77, "lower_mark_eV": -4.1, "upper_mark_eV": -3.5}, "O 2p": {"electrons_per_atom": 5.2, "centre_eV": -1.58, "lower_mark_eV": -4.0, "upper_mark_eV": -0.4}}, "states_at_the_fermi_level_per_eV_per_atom": 0.65, "mean_states_per_eV_per_atom_in_ranges_from_the_fermi_level": {"−1.5 to 0 eV": 1.25, "−0.3 to 0 eV": 0.56, "0 to 0.3 eV": 0.33, "0 to 1.5 eV": 0.066}, "shares_at_the_fermi_level_percent": {"O 2p": 95, "Sr 4d": 2, "Ca 3d": 1, "the rest": 1}, "states_at_the_fermi_level_per_eV_per_atom_of_its_element": {"Sr 4d": 0.077, "Ca 3d": 0.044, "Sb 5s": 0.001, "Sb 5p": 0.005, "O 2p": 1.04}}, "ground_state": {"method": "r²SCAN", "program": "our DFT code", "energy_above_hull_meV_per_atom": 55, "magnetic_order": "ferromagnetic"}, "notes_on_the_results": {"notes": ["Within 1.5 eV of the Fermi level the density of states, per eV and atom and averaged over about 0.1 eV, is highest (1.72) at −1.20 eV. It stays above half of that from −1.58 to −0.33 eV, which reaches beyond those 1.5 eV. Within 1.5 eV of the Fermi level it is lowest (0.000) at the upper end of that range.", "The remaining notes are on the crystal's structure and ground state.", "Another structure of this formula, one from the Materials Project in space group P2_1/c, lies 10 meV per atom below the crystal.", "The crystal's carriers and moments are those of holes in its anions' p bands. A functional without exact exchange spreads such holes too far, and so can a hybrid on the same symmetric structure. A real crystal would probably trap them, on single anions or in bonds between two, and not be a magnetic metal."]}, "run_times": {"this_property": ["Our DFT code, r²SCAN single point with density of states, 2 runs (10 atoms, 8×8×8 k-mesh, 14×14×14 k-mesh for the density of states, spin-polarised): 2.0 min each on 16 vCPUs (Intel Xeon).", "Of these, the runs added for the analysis of the shells (methods run: r²SCAN) used 33 vCPU-minutes.", "Of these, the runs added for the analysis of the Fermi level (methods run: r²SCAN) used 33 vCPU-minutes.", "A calculation may also rest on runs that weren't added for it."]}}